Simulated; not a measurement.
{"formula": "EuAu2Si2", "space_group": "I4/mmm", "property": "optical response and colour of a metal", "method": {"name": "r²SCAN", "program": "dft", "known_error": "In our tests on 21 metals, its reflectance near 633 nm missed the measured one by 4 percentage points in the median, but by 19 to 28 in copper, TiN and AuAl₂, and in an earlier test by 38 in VN."}, "notes": ["The spectrum is that of independent particles, without local fields or spin–orbit coupling. The free electrons' damping isn't calculated, but taken as 0.1 eV. The transitions between bands are smeared by 0.1 eV, and their lifetimes, which would smooth peaks and dips, are left out.", "A reflectance is a flat surface's at normal incidence, and the colour is that of its mirror reflection in daylight. They and ε are means over polarisations. The film is free-standing and has that mean ε, and the sunlight is AM1.5G. The sphere is far smaller than the wavelength, and a value for a range is a mean over photon energy. The dip is the lowest clear local minimum from 390 to 750 nm, and its place is only rough.", "r²SCAN puts the filled d bands of Au too high, so any transitions from them begin too low, in a true metal by some tenths of an eV. These are the figures of the magnetic order that is given, and can change much with that order. The plasma energy and colour can be far off if the moments are false. r²SCAN misplaces the f levels of Eu, so the transitions from or to them are unreliable.", "The lowest plasmon is taken as the first energy at which ε₁ rises through zero with an ε₂ under 2, or under 5 if that zero is sharp. The strongest peak of energy loss can lie far higher. Over 8 eV ε₁ often grazes zero, so the plasmon can be many eV wide, and another zero could have counted. Its energy hasn't been tested against measurement.", "The remaining notes are on the crystal's structure and ground state.", "r²SCAN puts Eu's filled 4f levels too high, which narrows the gap of a compound of divalent Eu or closes it, and its volume can be 5% too small.", "r²SCAN can choose the wrong magnetic order in a metal."], "values": {"unscreened_plasma_energy_of_free_electrons_eV": 4.33, "least_unscreened_plasma_energy_over_polarisations_eV": 4.04, "polarisation_of_plasmon_and_onset": "along c", "lowest_plasmon_eV": 14.88, "interband_onset_eV": null, "reflectance_percent": {"450 nm": 48, "550 nm": 45, "633 nm": 44, "650 nm": 44}, "permittivity_at_633_nm": {"ε1": 2.6, "ε2": 13}, "dip_in_reflectance": {"wavelength_nm": 650, "reflectance_percent": 44}, "interband_ε2": {"0.5 eV": 82, "0.75 eV": 42, "1 eV": 24, "1.25 eV": 16, "1.5 eV": 13, "2 eV": 13, "3 eV": 14, "5 eV": 5.9}, "colour_CIELAB": {"L*": 73, "a*": 0, "b*": -3, "C*": 3}, "sunlight_absorbed_by_an_opaque_piece_percent": 43, "daylight_through_a_10_nm_film_percent": 31, "width_of_hyperbolic_range_eV": 0.0, "absorption_of_a_small_sphere_in_water_um2_per_um3": {"400 to 700 nm": 16, "700 to 1350 nm": 8.2}, "mean_interband_ε2_from_800_to_2500_nm": 33}, "structure": {"cell": {"a": 4.353, "c": 10.139}, "sites": [["Eu", "2a", 0, 0, 0], ["Au", "4d", 0, 0.5, 0.25], ["Si", "4e", 0, 0, 0.385]], "relaxed_in": "r²SCAN", "starting_structure": "a measured one from the Crystallography Open Database"}, "ground_state": {"method": "r²SCAN", "program": "dft", "energy_above_hull_meV_per_atom": 0, "magnetic_order": "antiferromagnetic"}, "notes_on_the_results": {"notes": ["The free electrons' plasma energy is 4.33 eV (4.3 across c and 4.4 along c). The plasmon is given for light polarised along c, where the crystal conducts best. That polarisation's ε₁ first rises through zero at 1.94 eV, but with an ε₂ of 14 that is too damped to count as a plasmon. The lowest zero that is sharp, or has little loss, is the plasmon at 14.88 eV.", "Up to 8 eV, the mean ε₂ of the transitions between bands has a local peak of 16 at 2.6 eV. For light polarised along c, the ε₂ of the transitions between bands is already over 1 at 0.3 eV, the lowest energy that is looked at, so no onset is given. A clear window, in which it stays under 1 just above the plasmon, is looked for only where the plasmon lies under 5 eV.", "At 633 nm, depending on the polarisation, it reflects 43% across c and 47% along c, a contrast of 5 points by the unrounded values.", "The absorption of a small sphere of it in water has no strong, clear peak between 0.5 and 5 eV, but rises to 76 μm² per μm³ by 5 eV. The sphere's plasmon needs ε₁ near −3.5 and a small ε₂.", "From 2.12 eV to 3.30 eV, ε₁ is negative for one polarisation and positive for another, and that is the widest of several such stretches. But to count as hyperbolic it has to be larger in size than ε₂ in both, and no such range is 0.05 eV wide. Within that stretch it comes nearest at 3.04 eV, where ε is 2.2 + 16i across c and −1.8 + 11i along c.", "The remaining notes are on the crystal's structure and ground state.", "Spin–orbit coupling takes the ground state's density of states at the Fermi level from 0.47 to 0.58 per eV per atom."]}, "run_times": {"this_property": ["r²SCAN single point with independent-particle optics (10 atoms, 512 k-points, 80 empty bands, spin-polarised): 2.1 h on 16 vCPUs (Intel Xeon)."]}}